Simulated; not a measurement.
{"formula": "CuSO4", "space_group": "Pnma", "property": "the electronic and static permittivities, Born charges and optical vibrations at Γ", "method": {"name": "the dielectric response, starting from the crystal as relaxed in HSE06+D3", "program": "our DFT code", "run_in": "HSE06+D3", "as_run": ["Our DFT code calculated the response to a field and the vibrations at Γ by perturbation theory in HSE06+D3, for the relaxed crystal, in its magnetic order. The force constants come from a coarser k-mesh than usual, on which soft polar vibrations come out too soft."], "by_quantity": ["birefringence: HSE06+D3, of the electrons alone, at long wavelengths; in size", "refractive index: HSE06+D3, of the electrons alone, at long wavelengths"], "in_general": "Perturbation theory gives the electronic permittivity and, except in most magnets, the Born charges. Where it can't take the ground state's functional, another stands in. Harmonic vibrations give the ions' part. Against measurements, r²SCAN's electronic permittivity was typically 5% off (HSE06's 2%), at worst 31% high or 66% low, and the top frequency 3%. Across 120 crystals, r²SCAN's static permittivity was typically 4% off below 20, and 21% above. Our DFT code gives the electrons' response and force constants. A repeat uses VASP. Our own scripts take slopes where runs give only forces or Berry phases, impose symmetry and sum rules, find the modes, and apply Gonze and Lee's formulas."}, "notes": ["Our DFT code calculated the response to a field and the vibrations at Γ by perturbation theory in HSE06+D3, for the relaxed crystal, in its magnetic order. The force constants come from a coarser k-mesh than usual, on which soft polar vibrations come out too soft."], "structure": {"cell": {"a": 8.364, "b": 6.66, "c": 4.84}, "sites": [["Cu", "4a", 0, 0, 0], ["S", "4c", 0.1843, 0.25, 0.4482], ["O", "4c", 0.1312, 0.25, 0.7326], ["O", "4c", 0.3653, 0.25, 0.4349], ["O", "8d", 0.1332, 0.0666, 0.3073]], "relaxed_in": "HSE06+D3", "starting_structure": "a measured one from the Crystallography Open Database"}, "values": {"electronic_permittivity": 2.98, "static_permittivity": 7.2, "refractive_index": 1.727, "birefringence": 0.02, "lowest_optical_vibration_at_Γ_in_cm⁻¹": 73, "highest_vibration_at_Γ_without_the_longitudinal_shift_in_cm⁻¹": 1230, "highest_vibration_at_Γ_with_the_longitudinal_shift_in_cm⁻¹": 1330}, "notes_on_the_results": {"notes": ["Electronic permittivity ε∞, with the ions held: 3.01 along a, 3.00 along b and 2.94 along c, with a mean of 2.98. Well below the gap and above the vibrations, the mean gives a refractive index of 1.727, and the birefringence is 0.020.", "Born charges in e, as means over directions: Cu +2.36 (principal values +2.03, +2.44 and +2.62), S +4.09, O1 −1.57 (principal values −2.59, −1.18 and −0.95), O2 −1.73 (principal values −2.90, −1.42 and −0.87), O3 −1.57 (principal values −2.84, −0.99 and −0.90).", "Static permittivity, with the ions free and the cell held: 7.67 along a, 7.29 along b and 6.61 along c, with a mean of 7.19. Of the 4.21 that the ions add to the mean, 0.63 comes from the vibration at 143 cm⁻¹ (kinetic energy 57% Cu and 36% O), 0.51 from that at 160 cm⁻¹ (81% Cu and 16% O) and 0.49 from that at 77 cm⁻¹ (91% Cu). The polar vibrations' mean frequency, weighted by what each adds and taken over inverse squares, is 150 cm⁻¹.", "Optical vibrations at Γ, without the longitudinal shift, run from 73 to 1230 cm⁻¹, and number 69. The lowest one's kinetic energy is 95% Cu, and the highest one's 55% O and 45% S. With the field that a long polar wave brings, the highest frequency in any direction is 1330 cm⁻¹."]}, "run_times": {"this_calculation": ["Our DFT code, HSE06+D3 DFPT Γ-point phonons with their ground state (24 atoms, 18 k-points, spin-polarised): 42 min on 32 vCPUs (AMD EPYC).", "Our DFT code, HSE06 single point (24 atoms, 36 k-points, spin-polarised): 5.5 min on 16 vCPUs (AMD EPYC).", "Our DFT code, HSE06 DFPT permittivity and Born charges with their ground state (24 atoms, 36 k-points, spin-polarised): 18 min on 32 vCPUs (Intel Xeon).", "Together these used 34 vCPU-hours."]}}